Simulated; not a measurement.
{"material": "amorphous Al₃₆B₂₅Si₂₂Ge₁₇ oxide", "family": "silicate glasses and oxynitrides", "design": {"base": "Al", "second": "B", "second_percent": 25, "third": "Si", "third_percent": 22, "fourth": "Ge", "fourth_percent": 17, "nitrogen": 0}, "nominal_atomic_percent": {"Al": 13.36, "B": 9.28, "Ge": 6.31, "O": 62.89, "Si": 8.16}, "method": "One cell of this glass, which learned potentials quenched from the melt and DFT then relaxed. One cell's values scatter about the glass's. Springs kept the hot anions from pairing. So fast a quench leaves more disorder than a real glass has, and the composition may really crystallise or unmix. VASP then calculated the cells in r²SCAN+rVV10 at one k-point, without spin. A cell counts as relaxed if no force is over 0.15 eV/Å. A learned potential proposes how the ions follow a strain or a field, and directions in which it slides are pinned. That can leave one cell's modulus a fifth too high. The moduli are Voigt's averages, an upper bound. Neighbours are counted within 1.32 times the cation's usual distance to its three nearest anions, and their means are over the cations. The mean bond length averages each kind of bond's median. The formation energy is from the elements' crystals and molecules, whose runs had their own cutoff and k-meshes, with no correction. The electrons' responses are plain r²SCAN's. The spectrum is of independent electrons on a finer mesh, with the empty bands raised by HSE06's shift. Tauc's line is fitted where α is 30,000 to 200,000 per cm, and no gap is given where it ends well below the cells' lowest transitions. The index is at 633 nm, from ε∞ in a finite field, with that spectrum's dispersion.", "check_against_measurements": {"summary": "Against measurements on dense films and bulk glasses of oxides and oxynitrides, this method's mean error, and its root-mean-square error in a change, were: density 1% low and 5% (45 cases); Young's modulus 18% low and 21% (29 cases); index 1% high and 3% (34 cases); dielectric constant κ 3% low and 37% (76 cases); Tauc gap 13% low and 23% (31 cases, and 1 with no value). Over amorphous materials of all sorts, they were 1% high and 2% for 50 bond lengths, and 1% high and 13% for 53 coordination numbers. No formation energy or thermal conductivity was compared.", "properties": {"density": {"bar": "met", "least_change_taken_as_resolved": "12%"}, "Young's modulus": {"bar": "missed, with an error in a change of 21% (23% among films), against a bar of 11% and 64% for predicting no change", "least_change_taken_as_resolved": "26%"}, "refractive index": {"bar": "missed, with an error in a change of 4.1% among films, against a bar of 3.5% and 19% for predicting no change", "least_change_taken_as_resolved": "7%"}, "dielectric constant κ": {"bar": "missed, with an error in a change of 37% (45% among films), against a bar of 15% and 90% for predicting no change", "least_change_taken_as_resolved": "57%"}, "Tauc gap": {"bar": "missed, with an error in a change of 23%, against a bar of 9% and 39% for predicting no change", "least_change_taken_as_resolved": "26%"}, "mean bond length": {"bar": "missed, with an error in a change of 2.7% among films, against a bar of 2% and 22% for predicting no change", "least_change_taken_as_resolved": "4%"}, "mean coordination number": {"bar": "missed, with an error in a change of 13% (15% among films), against a bar of 10% and 69% for predicting no change", "least_change_taken_as_resolved": "17%"}}}, "atoms_in_the_cell": {"Al": 13, "B": 9, "Ge": 6, "O": 61, "Si": 8}, "density_g_per_cm3": 2.831, "youngs_modulus_gpa": 72.817, "mean_coordination": 3.917, "mean_bond_length_angstrom": 1.669, "formation_energy_ev_per_atom": -2.679, "bulk_modulus_gpa": 45.533, "shear_modulus_gpa": 29.517, "failures": [], "structure_from_the_learned_potential": {"cubic_cell_side_angstrom": 10.721, "positions_angstrom": {"Al": [[1.894, 3.465, 2.933], [4.132, 5.193, 6.572], [4.386, 0.248, 5.111], [4.222, 7.665, 5.375], [1.504, 2.693, 8.609], [0.006, 5.146, 1.926], [1.152, 6.579, 4.204], [9.279, 0.636, 2.974], [2.002, 1.701, 0.587], [8.25, 10.075, 0.785], [2.749, 7.612, 8.275], [7.925, 5.583, 3.714], [1.52, 9.588, 10.174]], "B": [[4.773, 2.904, 2.241], [0.189, 7.216, 10.586], [6.747, 0.635, 6.946], [8.705, 5.211, 6.514], [1.489, 0.672, 3.273], [10.041, 0.1, 8.963], [0.673, 9.563, 7.404], [5.008, 8.256, 9.716], [9.646, 3.344, 2.921]], "Ge": [[5.333, 6.063, 0.662], [6.141, 0.465, 2.556], [9.624, 2.016, 10.53], [6.818, 9.468, 4.699], [0.78, 5.356, 7.345], [2.089, 9.33, 5.053]], "O": [[10.137, 7.519, 9.451], [10.556, 6.109, 0.566], [4.727, 2.889, 0.886], [8.536, 5.705, 5.322], [1.659, 6.302, 8.473], [1.181, 8.053, 0.205], [3.679, 8.103, 9.639], [7.931, 7.864, 7.955], [2.328, 3.573, 1.082], [10.591, 7.609, 3.604], [9.234, 4.689, 2.898], [4.713, 6.291, 2.279], [6.413, 4.773, 3.665], [5.496, 2.022, 2.947], [7.46, 10.491, 7.685], [5.584, 4.46, 7.07], [2.031, 1.588, 2.396], [8.849, 3.544, 0.128], [4.044, 3.844, 3.017], [8.065, 7.1, 2.882], [8.17, 4.091, 7.059], [9.097, 9.441, 2.227], [3.023, 2.844, 9.552], [2.841, 4.064, 6.744], [1.759, 2.948, 4.614], [1.666, 9.138, 8.285], [6.777, 3.516, 9.215], [0.952, 5.845, 5.728], [3.817, 6.944, 6.987], [3.682, 9.451, 5.854], [2.487, 0.131, 0.103], [4.113, 5.217, 10.418], [6.618, 1.957, 7.116], [3.91, 1.797, 5.627], [5.898, 8.026, 5.023], [2.545, 7.753, 4.4], [9.039, 2.329, 3.476], [6.55, 10.531, 1.054], [0.11, 3.314, 2.172], [1.768, 1.762, 7.154], [9.208, 1.219, 9.032], [8.13, 9.385, 9.974], [0.366, 3.904, 8.133], [0.721, 9.202, 6.065], [5.778, 7.553, 10.636], [8.493, 8.908, 4.742], [0.223, 0.305, 3.392], [2.453, 0.002, 4.058], [8.117, 5.759, 9.517], [5.684, 9.052, 8.834], [9.613, 5.966, 7.396], [7.559, 0.228, 3.623], [9.074, 0.957, 1.133], [6.098, 0.045, 5.84], [1.409, 5.306, 3.009], [6.696, 4.964, 0.758], [4.265, 5.813, 4.847], [10.307, 10.292, 7.723], [0.639, 2.232, 10.244], [10.66, 10.378, 10.064], [5.177, 10.175, 3.648]], "Si": [[4.911, 5.208, 3.482], [9.117, 8.215, 3.358], [3.57, 3.744, 0.044], [7.62, 4.425, 10.251], [6.746, 3.507, 7.58], [2.545, 2.606, 5.988], [8.946, 6.821, 8.663], [7.291, 9.197, 8.643]]}}, "structure_relaxed_by_dft": {"cubic_cell_side_angstrom": 10.693, "positions_angstrom": {"Al": [[1.91, 3.456, 2.922], [4.108, 5.178, 6.572], [4.365, 0.236, 5.084], [4.215, 7.638, 5.377], [1.5, 2.683, 8.579], [0.016, 5.108, 1.904], [1.15, 6.55, 4.181], [9.261, 0.631, 2.976], [2.013, 1.711, 0.573], [8.241, 10.053, 0.776], [2.737, 7.592, 8.275], [7.899, 5.566, 3.688], [1.523, 9.573, 10.149]], "B": [[4.76, 2.895, 2.241], [0.2, 7.195, 10.553], [6.726, 0.645, 6.917], [8.67, 5.2, 6.488], [1.506, 0.671, 3.254], [10.001, 0.097, 8.949], [0.662, 9.525, 7.393], [5.004, 8.255, 9.698], [9.63, 3.325, 2.938]], "Ge": [[5.321, 6.077, 0.675], [6.127, 0.452, 2.547], [9.605, 2.027, 10.516], [6.799, 9.433, 4.69], [0.76, 5.346, 7.327], [2.08, 9.29, 5.032]], "O": [[10.109, 7.505, 9.422], [10.545, 6.076, 0.551], [4.716, 2.895, 0.884], [8.491, 5.698, 5.299], [1.644, 6.284, 8.458], [1.187, 8.039, 0.206], [3.674, 8.096, 9.626], [7.903, 7.851, 7.911], [2.321, 3.578, 1.069], [10.567, 7.586, 3.585], [9.219, 4.676, 2.891], [4.69, 6.29, 2.293], [6.39, 4.744, 3.649], [5.476, 2.008, 2.947], [7.455, 10.483, 7.655], [5.566, 4.474, 7.087], [2.061, 1.583, 2.377], [8.842, 3.564, 0.141], [4.016, 3.831, 3.02], [8.029, 7.085, 2.855], [8.146, 4.077, 7.037], [9.08, 9.419, 2.217], [3.019, 2.85, 9.513], [2.824, 4.036, 6.73], [1.742, 2.913, 4.594], [1.66, 9.114, 8.276], [6.767, 3.499, 9.209], [0.941, 5.806, 5.699], [3.794, 6.924, 6.985], [3.671, 9.417, 5.843], [2.495, 0.151, 0.068], [4.11, 5.228, 10.389], [6.581, 1.963, 7.089], [3.9, 1.785, 5.606], [5.889, 7.984, 5.02], [2.544, 7.715, 4.383], [9.027, 2.315, 3.509], [6.539, 10.502, 1.037], [0.119, 3.283, 2.172], [1.752, 1.73, 7.136], [9.18, 1.229, 9.018], [8.123, 9.37, 9.935], [0.351, 3.884, 8.105], [0.723, 9.145, 6.059], [5.783, 7.564, 10.625], [8.483, 8.88, 4.734], [0.239, 0.301, 3.371], [2.466, 10.687, 4.048], [8.071, 5.762, 9.486], [5.674, 9.047, 8.805], [9.586, 5.954, 7.373], [7.544, 0.227, 3.615], [9.041, 0.971, 1.144], [6.072, 0.035, 5.823], [1.416, 5.282, 2.989], [6.681, 4.965, 0.779], [4.246, 5.79, 4.852], [10.264, 10.253, 7.709], [0.646, 2.236, 10.213], [10.629, 10.355, 10.053], [5.163, 10.123, 3.63]], "Si": [[4.889, 5.194, 3.485], [9.09, 8.19, 3.343], [3.567, 3.751, 0.032], [7.598, 4.428, 10.239], [6.725, 3.5, 7.572], [2.529, 2.58, 5.97], [8.913, 6.816, 8.635], [7.279, 9.189, 8.605]]}}, "run_times": ["melt and quench on the learned potential PET-MAD-S 1.6 (with VASP's single points, to correct its pressure), 6 runs (97 to 100 atoms): 8,105 to 9,355 s each on 4 vCPUs (AMD EPYC).", "r²SCAN+rVV10 relaxation in VASP, 6 runs (97 to 100 atoms): 377 to 807 s each on 16 vCPUs (AMD EPYC, Intel Xeon).", "r²SCAN response to a field in VASP, 4 runs (97 to 100 atoms): 1,499 to 1,946 s each on 16 vCPUs (AMD EPYC).", "r²SCAN response to a field in VASP (again, by damped steps, as the Born charges had missed their sum rule), 4 runs (97 to 100 atoms): 966 to 3,239 s each on 16 vCPUs (AMD EPYC, Intel Xeon).", "r²SCAN+rVV10 force constants in VASP, 4 runs (97 to 100 atoms): 1,049 to 1,340 s each on 16 vCPUs (AMD EPYC, Intel Xeon).", "r²SCAN+rVV10 elastic constants in VASP, 6 runs (97 to 100 atoms): 1,376 to 2,372 s each on 16 vCPUs (AMD EPYC, Intel Xeon).", "HSE06 levels in VASP, 4 runs (97 to 100 atoms): 118 to 175 s each on 16 vCPUs (AMD EPYC, Intel Xeon).", "r²SCAN optical spectrum in VASP, 4 runs (97 to 100 atoms): 429 to 860 s each on 16 vCPUs (AMD EPYC, Intel Xeon)."]}